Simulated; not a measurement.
{"formula": "Rb3Nb2AsSe11", "space_group": "Cc", "property": "an insulator's quasiparticle gap, as photoemission measures it", "method": {"name": "G₀W₀, starting from the crystal as relaxed in r²SCAN+rVV10", "program": "dft", "settings": {"start": "HSE06"}, "as_run": ["G₀W₀ from HSE06, by the DFT code, on the structure that r²SCAN+rVV10 relaxed in the DFT code, with the screening's full dependence on frequency and without spin–orbit coupling or phonons."], "by_quantity": ["band gap, least direct gap: G₀W₀ from HSE06"], "in_general": "One step of many-body perturbation theory corrects a starting functional's band edges for screened exchange and correlation. Excitons, phonons and spin–orbit coupling, which usually lower absorption edges, are left out. Started from r²SCAN it averaged 0.1 eV above 24 simple solids' measured gaps, and started from HSE06 0.3, scattering by 0.2. From r²SCAN, shallow filled d levels left gaps too narrow, by 1.4 eV in CuCl and 0.5 in ZnO, probably partly because our basis is incomplete. The DFT code calculates the quasiparticle levels. Our own scripts extrapolate them in plane waves and k-points, interpolate the corrections onto the crystal's denser bands, and for heavy atoms may estimate spin–orbit coupling from its effect in r²SCAN."}, "notes": ["G₀W₀ from HSE06, by the DFT code, on the structure that r²SCAN+rVV10 relaxed in the DFT code, with the screening's full dependence on frequency and without spin–orbit coupling or phonons."], "caution": "Some of these results are doubtful; see the notes after them.", "values": {"band_gap_by_G₀W₀_from_HSE06_in_eV": 2.58, "least_direct_gap_by_G₀W₀_from_HSE06_in_eV": 2.63, "excess_of_the_least_direct_gap_over_the_band_gap_by_G₀W₀_from_HSE06_in_eV": 0.06}, "structure": {"cell": {"a": 15.099, "b": 13.216, "c": 10.045, "beta": 99.97}, "sites": [["Rb", "4a", 0, 0.0676, 0], ["Rb", "4a", 0.1114, 0.4211, 0.7562], ["Rb", "4a", 0.2482, 0.0783, 0.6703], ["Nb", "4a", 0.1993, 0.2283, 0.2735], ["Nb", "4a", 0.3822, 0.2957, 0.0871], ["As", "4a", 0.4641, 0.1577, 0.8219], ["Se", "4a", 0.0334, 0.168, 0.6738], ["Se", "4a", 0.0882, 0.3101, 0.0775], ["Se", "4a", 0.1176, 0.343, 0.4311], ["Se", "4a", 0.1298, 0.0792, 0.3315], ["Se", "4a", 0.2028, 0.2056, 0.0145], ["Se", "4a", 0.296, 0.4635, 0.0263], ["Se", "4a", 0.3052, 0.4059, 0.2493], ["Se", "4a", 0.3307, 0.2514, 0.4792], ["Se", "4a", 0.3679, 0.1613, 0.2927], ["Se", "4a", 0.3948, 0.3198, 0.8294], ["Se", "4a", 0.3943, 0.1, 0.0102]], "relaxed_in": "r²SCAN+rVV10", "starting_structure": "a measured one from the Crystallography Open Database"}, "notes_on_the_results": {"notes": ["Band gap by G₀W₀: 2.58 eV, indirect, from Γ to the zone-boundary point k = (1, 0, −0.5). The least direct gap is 2.63 eV, at a point near k = (0.67, 0, 0.42). Other k-points, in another valley or along a flat band, lie so near an edge in energy that whether the gap is direct is too close to tell. Taken at face value, the valence band is 0.01 eV lower at a point near k = (0.29, 0.03, 0.32) than at Γ, and the conduction band is 0.04 eV higher at a point near k = (0.33, 0.6, −0.25) than at the zone-boundary point k = (1, 0, −0.5). Here k is in the reciprocal axes of the conventional cell.", "In HSE06, G₀W₀'s two edge states lie 1.97 eV apart. With bare exact exchange in place of HSE06's exchange and correlation they would lie 7.5 eV apart, so screening takes back 4.9 eV. The quasiparticles' weights Z are 0.77 at the top and 0.78 at the bottom.", "Convergence: 4 k-points, with the screening and the empty bands cut off at 100 eV, give an unconverged 2.52 eV. Extrapolating the mesh, from 2 and 4 points, changes that by +0.05 eV. Extrapolating the basis, by runs with harder PAW files and cutoffs of up to 260 eV on a coarser mesh, from r²SCAN, and by a remainder that is fitted to higher cutoffs in small cells, changes it by +0.01 eV. An edge lies between the mesh's points, where the correction is interpolated. The numerical error is about ±0.07 eV, mostly from the basis.", "Spin–orbit coupling narrows r²SCAN's gap by 0.02 eV."], "on_the_method": {"caveats": ["An edge lies between the mesh's points, where the correction is interpolated. The numerical error is about ±0.07 eV, mostly from the basis."], "uncertainty_of_the_calculation": {"band gap": "0.07 eV"}}}, "run_times": {"this_calculation": ["G₀W₀@HSE06 quasiparticle energies with their ground state (34 atoms, 2 k-points, 2,485 bands, 100 eV screening cutoff): 1.9 min on 16 vCPUs (AMD EPYC).", "G₀W₀@HSE06 quasiparticle energies with their ground state (34 atoms, 4 k-points, 2,485 bands, 100 eV screening cutoff): 1.9 min on 60 vCPUs (AMD EPYC).", "G₀W₀@r²SCAN quasiparticle energies with their ground state, 2 runs (34 atoms, 1 k-point): 36 s (2,656 bands, 105 eV screening cutoff) and 50 s (2,485 bands, 100 eV screening cutoff) on 16 vCPUs (AMD EPYC).", "G₀W₀@r²SCAN quasiparticle energies with their ground state, 2 runs (34 atoms, 1 k-point): 78 s (4,994 bands, 165 eV screening cutoff) and 5.0 min (9,641 bands, 260 eV screening cutoff) on 60 vCPUs (AMD EPYC).", "r²SCAN single point (34 atoms, 12 k-points): 32 s on 4 vCPUs (AMD EPYC).", "r²SCAN single point (34 atoms, 45 k-points): 43 s on 16 vCPUs (AMD EPYC).", "r²SCAN single point with band energies, 4 runs (34 atoms, 12 k-points): from 21 s (bands at 4 k-points) to 2.5 min (bands at 47 k-points) on 16 vCPUs, summing to 6.6 min.", "r²SCAN+SOC single point with band energies (34 atoms, 12 k-points, with a search for the band edges over many further k-points): 90 s on 16 vCPUs (AMD EPYC).", "Together these used 12 vCPU-hours."]}}